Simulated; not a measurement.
{"material": "amorphous Al₈₀Hf₂₀ oxynitride with 50% N", "family": "amorphous high-κ oxides", "design": {"base": "Al", "second": "Hf", "second_percent": 20, "third": null, "third_percent": 0, "fourth": null, "fourth_percent": 0, "nitrogen": 50}, "nominal_atomic_percent": {"Al": 35.09, "Hf": 8.77, "N": 28.07, "O": 28.07}, "method": "One cell of this glass, which learned potentials quenched from the melt and DFT then relaxed. One cell's values scatter about the glass's. Springs kept the hot anions from pairing. So fast a quench leaves more disorder than a real glass has, and the composition may really crystallise or unmix. VASP then calculated the cells in r²SCAN+rVV10 at one k-point, without spin. A cell counts as relaxed if no force is over 0.15 eV/Å. A learned potential proposes how the ions follow a strain or a field, and directions in which it slides are pinned. That can leave one cell's modulus a fifth too high. The moduli are Voigt's averages, an upper bound. Neighbours are counted within 1.32 times the cation's usual distance to its three nearest anions, and their means are over the cations. The mean bond length averages each kind of bond's median. The formation energy is from the elements' crystals and molecules, whose runs had their own cutoff and k-meshes, with no correction. The electrons' responses are plain r²SCAN's. The spectrum is of independent electrons on a finer mesh, with the empty bands raised by HSE06's shift. Tauc's line is fitted where α is 30,000 to 200,000 per cm, and no gap is given where it ends well below the cells' lowest transitions. The index is at 633 nm, from ε∞ in a finite field, with that spectrum's dispersion.", "check_against_measurements": {"summary": "Against measurements on dense films and bulk glasses of oxides and oxynitrides, this method's mean error, and its root-mean-square error in a change, were: density 1% low and 5% (45 cases); Young's modulus 18% low and 21% (29 cases); index 1% high and 3% (34 cases); dielectric constant κ 3% low and 37% (76 cases); Tauc gap 13% low and 23% (31 cases, and 1 with no value). Over amorphous materials of all sorts, they were 1% high and 2% for 50 bond lengths, and 1% high and 13% for 53 coordination numbers. No formation energy or thermal conductivity was compared.", "properties": {"density": {"bar": "met", "least_change_taken_as_resolved": "12%"}, "Young's modulus": {"bar": "missed, with an error in a change of 21% (23% among films), against a bar of 11% and 64% for predicting no change", "least_change_taken_as_resolved": "26%"}, "refractive index": {"bar": "missed, with an error in a change of 4.1% among films, against a bar of 3.5% and 19% for predicting no change", "least_change_taken_as_resolved": "7%"}, "dielectric constant κ": {"bar": "missed, with an error in a change of 37% (45% among films), against a bar of 15% and 90% for predicting no change", "least_change_taken_as_resolved": "57%"}, "Tauc gap": {"bar": "missed, with an error in a change of 23%, against a bar of 9% and 39% for predicting no change", "least_change_taken_as_resolved": "26%"}, "mean bond length": {"bar": "missed, with an error in a change of 2.7% among films, against a bar of 2% and 22% for predicting no change", "least_change_taken_as_resolved": "4%"}, "mean coordination number": {"bar": "missed, with an error in a change of 13% (15% among films), against a bar of 10% and 69% for predicting no change", "least_change_taken_as_resolved": "17%"}}}, "atoms_in_the_cell": {"Al": 34, "Hf": 9, "N": 28, "O": 27}, "density_g_per_cm3": 5.167, "youngs_modulus_gpa": 192.956, "mean_coordination": 4.674, "mean_bond_length_angstrom": 1.952, "formation_energy_ev_per_atom": -2.305, "bulk_modulus_gpa": 162.658, "shear_modulus_gpa": 74.083, "failures": [], "structure_from_the_learned_potential": {"cubic_cell_side_angstrom": 10.262, "positions_angstrom": {"Al": [[2.931, 8.048, 4.936], [6.934, 5.284, 3.287], [7.692, 2.716, 5.39], [4.565, 5.537, 5.742], [0.645, 9.995, 5.843], [3.898, 2.646, 6.878], [1.177, 1.134, 1.33], [0.851, 2.662, 6.534], [7.686, 4.412, 0.418], [1.258, 6.595, 2.375], [6.14, 6.671, 0.146], [9.882, 8.044, 4.021], [8.608, 0.837, 7.16], [4.421, 1.03, 1.55], [0.112, 1.36, 3.902], [1.039, 9.177, 10.219], [5.687, 7.75, 7.561], [8.067, 9.785, 4.551], [5.68, 4.14, 8.124], [8.984, 7.436, 0.847], [8.496, 3.839, 7.645], [4.763, 3.276, 3.741], [3.107, 8.695, 2.331], [9.308, 4.232, 3.42], [6.265, 1.286, 9.299], [4.372, 5.775, 2.564], [4.319, 9.165, 9.69], [4.855, 3.686, 0.514], [2.622, 1.882, 4.224], [9.482, 1.91, 9.924], [2.333, 1.619, 9.254], [2.394, 4.548, 7.597], [1.216, 5.649, 5.028], [3.462, 9.911, 7.066]], "Hf": [[1.932, 3.846, 1.591], [7.486, 1.871, 2.296], [5.405, 0.147, 4.855], [6.118, 8.568, 2.349], [2.997, 6.439, 9.897], [8.108, 6.585, 5.917], [0.605, 7.801, 7.502], [0.057, 5.018, 9.501], [8.069, 9.116, 9.074]], "N": [[1.59, 5.983, 8.389], [7.303, 0.697, 5.82], [0.01, 6.996, 5.651], [1.295, 1.37, 5.356], [6.016, 6.405, 2.058], [9.744, 9.597, 7.24], [9.895, 8.195, 9.687], [6.84, 0.057, 3.174], [1.4, 2.132, 2.813], [8.114, 0.963, 8.974], [9.878, 9.894, 4.242], [3.098, 6.863, 1.808], [7.833, 3.999, 2.166], [7.317, 8.187, 0.59], [8.135, 4.929, 4.687], [9.301, 2.516, 6.737], [4.181, 4.513, 7.173], [4.057, 3.964, 2.186], [2.233, 2.665, 7.801], [7.891, 7.941, 4.394], [0.685, 3.157, 0.071], [5.868, 2.009, 0.814], [0.821, 4.988, 3.3], [6.118, 4.808, 9.838], [4.296, 8.787, 3.893], [4.833, 7.346, 9.217], [2.092, 8.902, 6.383], [4.481, 9.477, 1.253]], "O": [[4.885, 8.983, 6.59], [6.923, 3.707, 6.908], [9.101, 5.46, 7.753], [8.98, 2.452, 3.948], [3.382, 0.227, 8.715], [1.159, 5.738, 0.766], [9.248, 1.33, 1.375], [4.159, 1.358, 3.346], [2.958, 1.718, 0.689], [1.269, 4.344, 6.165], [1.621, 9.644, 1.59], [5.245, 5.085, 4.141], [9.889, 7.417, 2.329], [1.637, 7.921, 3.666], [4.038, 1.039, 6.102], [2.431, 8.391, 9.559], [5.9, 9.842, 9.063], [5.177, 2.409, 8.382], [5.919, 6.455, 6.368], [8.761, 5.789, 0.312], [3.348, 4.403, 10.054], [3.006, 6.282, 5.231], [3.534, 3.2, 5.004], [0.808, 0.675, 9.795], [6.339, 2.589, 4.13], [8.576, 3.49, 9.424], [7.453, 7.869, 7.68]]}}, "structure_relaxed_by_dft": {"cubic_cell_side_angstrom": 10.247, "positions_angstrom": {"Al": [[2.936, 8.037, 4.933], [6.931, 5.3, 3.282], [7.721, 2.9, 5.341], [4.54, 5.516, 5.723], [0.621, 9.966, 5.842], [3.891, 2.64, 6.886], [1.165, 1.117, 1.346], [0.832, 2.653, 6.521], [7.674, 4.411, 0.423], [1.266, 6.577, 2.36], [6.158, 6.68, 0.147], [9.891, 8.024, 3.997], [8.565, 0.86, 7.122], [4.414, 1.02, 1.559], [0.11, 1.344, 3.896], [1.046, 9.153, 10.197], [5.682, 7.735, 7.534], [8.041, 9.733, 4.544], [5.655, 4.154, 8.122], [8.973, 7.441, 0.831], [8.476, 3.851, 7.658], [4.771, 3.268, 3.744], [3.115, 8.674, 2.325], [9.312, 4.215, 3.393], [6.256, 1.291, 9.29], [4.364, 5.771, 2.568], [4.335, 9.15, 9.672], [4.853, 3.678, 0.526], [2.627, 1.882, 4.234], [9.484, 1.909, 9.916], [2.323, 1.627, 9.255], [2.366, 4.538, 7.566], [1.199, 5.646, 5.014], [3.431, 9.897, 7.068]], "Hf": [[1.956, 3.828, 1.578], [7.487, 1.858, 2.314], [5.404, 0.166, 4.884], [6.135, 8.547, 2.381], [3.012, 6.424, 9.868], [8.081, 6.567, 5.903], [0.585, 7.772, 7.498], [0.052, 5.016, 9.501], [8.064, 9.127, 9.018]], "N": [[1.585, 5.976, 8.37], [7.257, 0.608, 5.835], [10.232, 6.989, 5.623], [1.289, 1.354, 5.352], [6.008, 6.397, 2.046], [9.715, 9.603, 7.251], [9.892, 8.155, 9.648], [6.852, 0.062, 3.168], [1.401, 2.128, 2.824], [8.104, 0.996, 8.961], [9.849, 9.865, 4.239], [3.09, 6.844, 1.799], [7.829, 4.007, 2.17], [7.317, 8.201, 0.581], [8.113, 4.858, 4.699], [9.255, 2.543, 6.697], [4.156, 4.52, 7.178], [4.063, 3.957, 2.196], [2.209, 2.661, 7.788], [7.851, 7.882, 4.331], [0.686, 3.148, 0.071], [5.859, 2.008, 0.82], [0.819, 4.972, 3.287], [6.101, 4.805, 9.833], [4.298, 8.768, 3.883], [4.85, 7.335, 9.195], [2.068, 8.874, 6.379], [4.487, 9.456, 1.252]], "O": [[4.848, 8.964, 6.59], [6.908, 3.761, 6.911], [9.094, 5.473, 7.739], [8.97, 2.442, 3.927], [3.384, 0.238, 8.719], [1.17, 5.721, 0.755], [9.252, 1.318, 1.386], [4.16, 1.364, 3.346], [2.945, 1.727, 0.707], [1.247, 4.334, 6.142], [1.628, 9.618, 1.589], [5.25, 5.077, 4.135], [9.891, 7.408, 2.304], [1.635, 7.894, 3.668], [4.005, 1.036, 6.1], [2.44, 8.367, 9.536], [5.919, 9.825, 9.041], [5.177, 2.409, 8.356], [5.894, 6.446, 6.332], [8.73, 5.795, 0.314], [3.342, 4.385, 10.058], [2.985, 6.264, 5.219], [3.551, 3.196, 5.018], [0.808, 0.667, 9.793], [6.339, 2.571, 4.15], [8.585, 3.502, 9.423], [7.451, 7.835, 7.639]]}}, "run_times": ["melt and quench on the learned potential PET-MAD-S 1.6 (with VASP's single points, to correct its pressure), 6 runs (98 to 105 atoms): 2,846 to 7,466 s each on 4 vCPUs (AMD EPYC, Intel Xeon).", "r²SCAN+rVV10 relaxation in VASP, 6 runs (98 to 105 atoms): 203 to 911 s each on 16 vCPUs (AMD EPYC, Intel Xeon).", "r²SCAN response to a field in VASP, 4 runs (98 atoms): 597 to 900 s each on 16 vCPUs (AMD EPYC, Intel Xeon).", "r²SCAN+rVV10 force constants in VASP, 4 runs (98 atoms): 490 to 710 s each on 16 vCPUs (AMD EPYC, Intel Xeon).", "r²SCAN+rVV10 elastic constants in VASP, 6 runs (98 to 105 atoms): 619 to 802 s each on 16 vCPUs (AMD EPYC, Intel Xeon).", "HSE06 levels in VASP, 4 runs (98 atoms): 81 to 151 s each on 16 vCPUs (AMD EPYC, Intel Xeon).", "r²SCAN optical spectrum in VASP, 4 runs (98 atoms): 552 to 841 s each on 16 vCPUs (AMD EPYC, Intel Xeon)."]}